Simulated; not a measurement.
{"formula": "RbLiBi2Mo4O16", "space_group": "C2/c", "property": "electric field gradients and quadrupole couplings", "method": {"name": "r²SCAN", "program": "dft", "known_error": "In our tests on 74 crystals, 83 quadrupole couplings of various elements lay typically 10% from the measured ones, and within 25% four times in five, though small ones can be far off."}, "notes": ["The gradients are for atoms at rest. Vzz is the tensor's principal value of largest size. A coupling is the size of eQVzz/h, for the isotope's tabulated quadrupole moment Q (Stone, IAEA, INDC(NDS)-0833, 2021, and for Bi arXiv:2503.19488). A site's number counts its element's sites in the structure's order. The gradients are calculated with harder PAW data than usual, which can change the gradients at elements other than Bi by about a tenth.", "Spin–orbit coupling is left out, which can move the gradients at and beside Bi. In our tests it moved some heavy elements' by next to nothing, and Bi's in Bi₂Se₃ by over half.", "The remaining notes are on the crystal's structure and ground state.", "With spin–orbit coupling a gap in r²SCAN is usually too narrow, so it needn't be nearer the real one than the gap without."], "caution": "Some of these results are doubtful; see the notes after them.", "values": {"sites": {"Rb": {"Vzz_1e21_V_per_m2": -5.88, "asymmetry": 0.84, "isotope": "87Rb", "quadrupole_coupling_size_MHz": 19.0, "highest_NQR_line_MHz": 10.6}, "Li": {"Vzz_1e21_V_per_m2": 0.143, "asymmetry": 0.38, "isotope": "7Li", "quadrupole_coupling_size_MHz": 0.138, "highest_NQR_line_MHz": 0.071}, "Bi": {"Vzz_1e21_V_per_m2": 11.6, "asymmetry": 0.95, "Vzz_axis": "at 88° to its shortest bond (to O)", "isotope": "209Bi", "quadrupole_coupling_size_MHz": 118, "highest_NQR_line_MHz": 18.2}, "Mo1": {"Vzz_1e21_V_per_m2": 4.8, "asymmetry": 0.91, "isotope": "95Mo", "quadrupole_coupling_size_MHz": 2.55, "highest_NQR_line_MHz": 0.686}, "Mo2": {"Vzz_1e21_V_per_m2": -5.71, "asymmetry": 0.97, "isotope": "95Mo", "quadrupole_coupling_size_MHz": 3.04, "highest_NQR_line_MHz": 0.807}, "O1": {"Vzz_1e21_V_per_m2": 2.04, "asymmetry": 0.54, "isotope": "17O", "quadrupole_coupling_size_MHz": 1.26, "highest_NQR_line_MHz": 0.36}, "O2": {"Vzz_1e21_V_per_m2": -2.45, "asymmetry": 0.57, "isotope": "17O", "quadrupole_coupling_size_MHz": 1.52, "highest_NQR_line_MHz": 0.431}, "O3": {"Vzz_1e21_V_per_m2": -3.78, "asymmetry": 0.89, "isotope": "17O", "quadrupole_coupling_size_MHz": 2.34, "highest_NQR_line_MHz": 0.63}, "O4": {"Vzz_1e21_V_per_m2": -3.51, "asymmetry": 0.88, "isotope": "17O", "quadrupole_coupling_size_MHz": 2.17, "highest_NQR_line_MHz": 0.586}, "O5": {"Vzz_1e21_V_per_m2": 1.91, "asymmetry": 0.86, "isotope": "17O", "quadrupole_coupling_size_MHz": 1.18, "highest_NQR_line_MHz": 0.319}, "O6": {"Vzz_1e21_V_per_m2": 4.29, "asymmetry": 0.42, "isotope": "17O", "quadrupole_coupling_size_MHz": 2.66, "highest_NQR_line_MHz": 0.772}, "O7": {"Vzz_1e21_V_per_m2": -3.95, "asymmetry": 0.48, "isotope": "17O", "quadrupole_coupling_size_MHz": 2.44, "highest_NQR_line_MHz": 0.704}, "O8": {"Vzz_1e21_V_per_m2": 5.01, "asymmetry": 0.51, "isotope": "17O", "quadrupole_coupling_size_MHz": 3.1, "highest_NQR_line_MHz": 0.89}}}, "structure": {"cell": {"a": 5.302, "b": 12.994, "c": 19.631, "beta": 93.2}, "sites": [["Rb", "4e", 0, 0.0327, 0.25], ["Li", "4e", 0, 0.315, 0.25], ["Bi", "8f", 0.0026, 0.1468, 0.0374], ["Mo", "8f", 0.0114, 0.255, 0.6496], ["Mo", "8f", 0.0227, 0.4384, 0.0927], ["O", "8f", 0.1006, 0.4075, 0.33], ["O", "8f", 0.1244, 0.1391, 0.8294], ["O", "8f", 0.1526, 0.3325, 0.0441], ["O", "8f", 0.1758, 0.2424, 0.5706], ["O", "8f", 0.2287, 0.2891, 0.7153], ["O", "8f", 0.2339, 0.4563, 0.6038], ["O", "8f", 0.2453, 0.4822, 0.4601], ["O", "8f", 0.2441, 0.3459, 0.8654]], "relaxed_in": "r²SCAN", "starting_structure": "a measured one from the Crystallography Open Database"}, "ground_state": {"method": "r²SCAN", "program": "dft", "energy_above_hull_meV_per_atom": 0, "magnetic_order": "none"}, "notes_on_the_results": {"notes": ["By Löwdin's projections, Bi's p orbital along the axis of Vzz holds 0.48 electrons, and the two across it 0.49 each on average. These counts move charge from anions to cations, so they compare only between sites with like neighbours, and to about 0.03 electron. In our tests an imbalance of under 0.2 electron followed the gradient poorly.", "Where the asymmetry is near 1, Vzz's sign and axis say little.", "The remaining notes are on the crystal's structure and ground state.", "The ground state's band edges weren't searched for again with spin–orbit coupling, so its gap with that may be too wide.", "Without spin–orbit coupling, a wide gap in r²SCAN of an oxide of Bi is typically within about 10% of the measured edge of absorption."]}, "run_times": {"this_property": ["r²SCAN single point with electric field gradients (48 atoms, 75 k-points, 800 eV cutoff): 79 s on 16 vCPUs (AMD EPYC).", "r²SCAN single point (48 atoms, 75 k-points): 39 s on 16 vCPUs (AMD EPYC).", "Together these used 31 vCPU-minutes."]}}